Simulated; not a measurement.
{"formula": "Co3TeO8", "space_group": "R-3m", "property": "magnetic moments under pressure", "method": {"name": "r²SCAN+U+rVV10 (U = 2.3 eV on Co), from cells of slightly less and more volume with the shape and atoms relaxed, at 0 K", "program": "dft", "known_error": "In our tests of r²SCAN on three strongly magnetic metals, the net moment's fall with pressure was within 12% of the measured one in two of them, but three times too small in YFe₂, and in 29 crystals whose d ln m/d ln V was 1 or more, another meta-GGA found no magnetic order in half, and typically differed by a factor of two in the rest."}, "notes": ["Its molecules, chains or layers are only weakly bound to one another, so the modulus, and any slope per GPa, is rough.", "The values leave out spin–orbit coupling.", "The remaining notes are on the crystal's structure and ground state.", "r²SCAN+U+rVV10 can choose the wrong magnetic order, or give one to a crystal that really has none."], "caution": "Some of these results are doubtful; see the notes after them.", "structure": {"cell": {"a": 5.757, "c": 13.259}, "sites": [["Co", "9d", 0.5, 0, 0.5], ["Te", "3b", 0, 0, 0.5], ["O", "6c", 0, 0, 0.231], ["O", "18h", 0.1651, 0.8349, 0.0928]], "relaxed_in": "r²SCAN+U+rVV10 (U = 2.3 eV on Co)", "starting_structure": "a calculated one from the Materials Project"}, "values": {"log_moment_slope_with_log_volume": 0.71, "hydrostatic_bulk_modulus_GPa": 46.3}, "ground_state": {"method": "r²SCAN+U+rVV10", "program": "dft", "energy_above_hull_meV_per_atom": 144, "magnetic_order": "ferromagnetic"}, "notes_on_the_results": {"notes": ["With 2% less and more volume (steps of 0.02 in ln V), and the shape and atoms relaxed, in the same magnetic order, the pressure changes by +1.05 and −0.80 GPa, which is a bulk modulus of 46.3 GPa. Each 1% of volume changes a by 0.06% and c by 0.88%.", "The integral of the spin density's size, which is 0.17 μB per atom, changes by −1.47% when squeezed and by +1.38% when stretched, so d ln m/d ln V is 0.71. The net moment doesn't change.", "Its elastic constants didn't settle whether the structure is mechanically stable, and these results are for it with its symmetry kept.", "The remaining notes are on the crystal's structure and ground state.", "Another structure of this formula, one from the Materials Project in space group P6_3mc, lies 48 meV per atom below the crystal.", "The crystal comes out as a metal with its U, which suits insulators: a U favours moments, and an order of charges or orbitals that would open a gap can be missed."]}, "run_times": {"this_property": ["r²SCAN+U+rVV10 relaxation in a fixed cell, 5 runs (12 atoms, 7×7×7 k-mesh, spin-polarised): from 8 s (2 steps) to 38 s (4 steps) on 16 vCPUs, summing to 94 s."]}}